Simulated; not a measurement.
{"formula": "MoRuP", "space_group": "P-62m", "property": "Mössbauer parameters", "of": {"nucleus": "99Ru"}, "method": {"name": "r²SCAN", "program": "dft", "known_error": "In our tests its isomer shifts missed 11 measured ones by 0.06 mm/s on average, of a range of 1.9."}, "notes": ["The parameters are for atoms at rest. Velocities are for the γ ray of 89.4 keV. The coupling is eQVzz, for the excited level's tabulated quadrupole moment Q of +231 mb (Stone, IAEA, INDC(NDS)-0833, 2021).", "The hyperfine field rests on the calculated magnetic order, leaves out its orbital and dipolar parts, which can be as large, and isn't given as a value. In our tests on two oxides, with parallel spins, it was 0.9 and 2.9 times the measured one.", "The isomer shift is against Ru metal, from the density at the nucleus by a straight line that is fitted to the measured shifts of 11 sites. Four of those are complex ions, which we calculated in salts of our own choice. We haven't compared this nucleus's calculated couplings with measured ones.", "The gradients are those of the magnetic state, whose order, uneven filling of the orbitals or slight distortion can give a site a gradient or an asymmetry that the structure's symmetry forbids.", "A range runs over a site's atoms, which the magnetic state makes differ."], "caution": "The crystal's structure or ground state is in some doubt; see the notes after the results.", "values": {"sites": {"Ru": {"isomer_shift_mm_per_s": -0.3, "quadrupole_coupling_mm_per_s": {"from": -0.37, "to": -0.32}, "Vzz_1e21_V_per_m2": {"from": -4.77, "to": -4.12}, "asymmetry": {"from": 0.02, "to": 0.07}, "Vzz_axis": "at right angles to c", "contact_hyperfine_field_T": null}}}, "structure": {"cell": {"a": 6.055, "c": 3.839}, "sites": [["Mo", "3f", 0.4054, 0, 0], ["Ru", "3g", 0.7383, 0, 0.5], ["P", "1a", 0, 0, 0], ["P", "2d", "1/3", "2/3", 0.5]], "relaxed_in": "r²SCAN", "starting_structure": "a calculated one from the Materials Project"}, "ground_state": {"method": "r²SCAN", "program": "dft", "energy_above_hull_meV_per_atom": 43, "magnetic_order": "ferrimagnetic", "kind_of_order_is_decided_in_this_method": false}, "notes_on_the_results": {"notes": ["At Ru the calculation gives a contact hyperfine field of −2.2 to 0.0 T, counted as positive along the crystal's net spin moment.", "By Löwdin's projections, Ru's d orbitals hold 7.43 electrons, and dxy + dx²−y² − (dxz + dyz)/2 − dz² is −0.05, with z along the axis of Vzz. These counts move charge from anions to cations, so they compare only between sites with like neighbours, and to about 0.03 electron. A positive imbalance makes Vzz more positive, but uneven p orbitals, which aren't counted, often outweigh it.", "The remaining notes are on the crystal's structure and ground state.", "The crystal lies 43 meV per atom above another structure of this formula, a measured one (COD 1532784) in space group Pnma.", "The magnetic order is undecided, since the lowest states are too close to rank with confidence. DFT often gives a metal weak moments that the real one lacks, so this one's may not be real."]}, "run_times": {"this_property": ["r²SCAN single point with electric field gradients, 2 runs (9 atoms, spin-polarised): 73 s (1,512 k-points) and 2.2 min (3,200 k-points) on 16 vCPUs (AMD EPYC).", "r²SCAN single point (9 atoms, 832 k-points, spin-polarised): 52 s on 16 vCPUs (Intel Xeon).", "Together these used 68 vCPU-minutes."]}}